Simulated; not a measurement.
{"formula": "BaSnF6", "space_group": "R-3m", "property": "effective masses", "method": {"name": "r²SCAN without spin–orbit coupling or phonons, as the bare bands' conductivity masses, averaged over each edge's carriers at 300 K", "program": "The DFT code and BoltzTraP2 26.3.1", "known_error": "We have no test on bands as narrow as its holes', whose masses depend strongly on the functional, and whose real carriers often hop as small polarons, while in our tests the electrons' masses of 12 semiconductors were 8% off HSE06's."}, "notes": ["A carrier's mass is the harmonic mean over directions.", "The distance to the next band is the least at one k-point, among the states within 0.1 eV of the edge.", "The remaining notes are on the crystal's structure and ground state.", "The gap of a halide in r²SCAN is typically 25 to 35% too narrow, by our tests."], "caution": "The crystal's structure or ground state is in some doubt; see the notes after the results.", "structure": {"cell": {"a": 7.518, "c": 7.418}, "sites": [["Ba", "3a", 0, 0, 0], ["Sn", "3b", 0, 0, 0.5], ["F", "18h", 0.119, 0.881, 0.6644]], "relaxed_in": "r²SCAN", "starting_structure": "a calculated one from the Alexandria database"}, "values": {"electron_mass_mₑ": 0.64, "electron_masses_by_direction_mₑ": {"in the ab plane": 0.66, "along c": 0.62}, "electron_density_of_states_mass_mₑ": 0.63, "effective_density_of_conduction_states_at_300_K_per_cm3": 1.3e+19, "conduction_bottom_at": "Γ", "distance_to_the_next_conduction_band_eV": 4.24, "hole_mass_mₑ": 3.2, "hole_masses_by_direction_mₑ": {"in the ab plane": 2.4, "along c": 13}, "hole_density_of_states_mass_mₑ": 3.9, "effective_density_of_valence_states_at_300_K_per_cm3": 2e+20, "valence_top_at": "Γ", "distance_to_the_next_valence_band_eV": 0.36}, "ground_state": {"method": "r²SCAN", "program": "dft", "energy_above_hull_meV_per_atom": 6, "magnetic_order": "none"}, "notes_on_the_results": {"notes": ["The remaining notes are on the crystal's structure and ground state.", "The crystal lies 6 meV per atom above another structure of this formula, one from the Materials Project in space group R-3."]}, "run_times": {"this_property": ["r²SCAN single point with band energies, 3 runs (8 atoms, 108 k-points): from 11 s (bands at 64 k-points) to 23 s (bands at 223 k-points) on 4 vCPUs (AMD EPYC), summing to 46 s.", "r²SCAN single point with band energies, 2 runs (8 atoms, 108 k-points, bands at 320 k-points): 5 to 8 s each on 16 vCPUs (AMD EPYC).", "BoltzTraP2, band interpolation and Boltzmann transport (8 atoms, 4 bands, 335 irreducible k-points): 7 s on 4 vCPUs (Intel Xeon).", "Together these used 7.0 vCPU-minutes."]}}